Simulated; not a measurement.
{"formula": "Ba2Pt6GaSb", "space_group": "C2/m", "property": "optical response and colour of a metal", "method": {"name": "r²SCAN", "program": "dft", "known_error": "In our tests on 21 metals, its reflectance near 633 nm missed the measured one by 4 percentage points in the median, but by 19 to 28 in copper, TiN and AuAl₂, and in an earlier test by 38 in VN."}, "notes": ["The spectrum is that of independent particles, without local fields or spin–orbit coupling. The free electrons' damping isn't calculated, but taken as 0.1 eV. The transitions between bands are smeared by 0.1 eV, and their lifetimes, which would smooth peaks and dips, are left out.", "A reflectance is a flat surface's at normal incidence, and the colour is that of its mirror reflection in daylight. They and ε are means over polarisations. The film is free-standing and has that mean ε, and the sunlight is AM1.5G. The sphere is far smaller than the wavelength, and a value for a range is a mean over photon energy.", "The lowest plasmon is taken as the first energy at which ε₁ rises through zero with an ε₂ under 2, or under 5 if that zero is sharp. The strongest peak of energy loss can lie far higher. Over 8 eV ε₁ often grazes zero, so the plasmon can be many eV wide, and another zero could have counted. Its energy hasn't been tested against measurement."], "values": {"unscreened_plasma_energy_of_free_electrons_eV": 3.3, "least_unscreened_plasma_energy_over_polarisations_eV": 2.14, "polarisation_of_plasmon_and_onset": "in the direction in which the crystal conducts best", "lowest_plasmon_eV": 11.09, "interband_onset_eV": null, "reflectance_percent": {"450 nm": 53, "550 nm": 54, "633 nm": 52, "650 nm": 52}, "permittivity_at_633_nm": {"ε1": 2.1, "ε2": 20}, "interband_ε2": {"0.5 eV": 42, "0.75 eV": 31, "1 eV": 28, "1.25 eV": 23, "1.5 eV": 21, "2 eV": 20, "3 eV": 11, "5 eV": 5.3}, "colour_CIELAB": {"L*": 78, "a*": -1, "b*": 1, "C*": 1}, "sunlight_absorbed_by_an_opaque_piece_percent": 45, "daylight_through_a_10_nm_film_percent": 24, "width_of_hyperbolic_range_eV": 0.0, "absorption_of_a_small_sphere_in_water_um2_per_um3": {"400 to 700 nm": 17, "700 to 1350 nm": 5.7}, "mean_interband_ε2_from_800_to_2500_nm": 28}, "structure": {"cell": {"a": 12.662, "b": 5.662, "c": 8.608, "beta": 131.72}, "sites": [["Ba", "4i", 0.2565, 0, 0.6997], ["Pt", "4i", 0.2452, 0, 0.1183], ["Pt", "8j", 0.0332, 0.2432, 0.7848], ["Ga", "2a", 0, 0, 0], ["Sb", "2d", 0, 0.5, 0.5]], "relaxed_in": "r²SCAN", "starting_structure": "a calculated one from the Alexandria database"}, "ground_state": {"method": "r²SCAN", "program": "dft", "energy_above_hull_meV_per_atom": 51, "magnetic_order": "none"}, "notes_on_the_results": {"notes": ["The free electrons' plasma energy is 3.30 eV (3.9 along b, 3.6 at 52° from c and 2.1 at 11° from a). The plasmon is given for light polarised in the direction in which the crystal conducts best. That polarisation's ε₁ first rises through zero at 0.84 eV, but with an ε₂ of 28 that is too damped to count as a plasmon. The lowest zero that is sharp, or has little loss, is the plasmon at 11.09 eV.", "For light polarised in the direction in which the crystal conducts best, the ε₂ of the transitions between bands is already over 1 at 0.3 eV, the lowest energy that is looked at, so no onset is given. A clear window, in which it stays under 1 just above the plasmon, is looked for only where the plasmon lies under 5 eV.", "At 633 nm, depending on the polarisation, the reflectance runs from 51 to 53%, a contrast of 2 points.", "The absorption of a small sphere of it in water has no strong, clear peak between 0.5 and 5 eV, but rises to 69 μm² per μm³ by 5 eV. The sphere's plasmon needs ε₁ near −3.5 and a small ε₂.", "From 4.44 eV to 5.55 eV, ε₁ is negative for one polarisation and positive for another, and that is the widest of several such stretches. But to count as hyperbolic it has to be larger in size than ε₂ in both, and no such range is 0.05 eV wide. Within that stretch it comes nearest at 5.10 eV, where ε is −0.73 + 5.5i at 9° from c and 0.70 + 5.2i nearly perpendicular to the bc plane."]}, "run_times": {"this_property": ["r²SCAN single point with independent-particle optics (10 atoms, 288 k-points, 144-point k-mesh for the optics, 184 bands, k·p interpolation between the k-points): 65 s on 16 vCPUs (Intel Xeon)."]}}